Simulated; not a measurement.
{"formula": "YFeO3", "space_group": "Pnma", "property": "the electronic and static permittivities, Born charges and optical vibrations at Γ", "method": {"name": "the dielectric response, starting from the crystal as relaxed in revPBE+D3", "program": "our DFT code", "run_in": "revPBE+D3", "as_run": ["Our DFT code calculated the response to a field and the vibrations at Γ by perturbation theory in revPBE+D3, for the relaxed crystal, in its magnetic order."], "by_quantity": ["birefringence: revPBE+D3, of the electrons alone, at long wavelengths; in size", "refractive index: revPBE+D3, of the electrons alone, at long wavelengths"], "in_general": "Perturbation theory gives the electronic permittivity and, except in most magnets, the Born charges. Where it can't take the ground state's functional, another stands in. Harmonic vibrations give the ions' part. Against measurements, r²SCAN's electronic permittivity was typically 5% off (HSE06's 2%), at worst 31% high or 66% low, and the top frequency 3%. Across 120 crystals, r²SCAN's static permittivity was typically 4% off below 20, and 21% above. Our DFT code gives the electrons' response and force constants. A repeat uses VASP. Our own scripts take slopes where runs give only forces or Berry phases, impose symmetry and sum rules, find the modes, and apply Gonze and Lee's formulas.", "caveats": ["In our tests r²SCAN's ε∞ was 7% above measurement in GaAs, but 29% in Cu₂O, whose band edge has d states."]}, "notes": ["Our DFT code calculated the response to a field and the vibrations at Γ by perturbation theory in revPBE+D3, for the relaxed crystal, in its magnetic order."], "caution": "Some of these results are doubtful; see the notes after them.", "structure": {"cell": {"a": 5.631, "b": 7.604, "c": 5.26}, "sites": [["Y", "4c", 0.0726, 0.25, 0.4795], ["Fe", "4a", 0, 0, 0], ["O", "4c", 0.4596, 0.25, 0.6144], ["O", "8d", 0.1937, 0.5582, 0.6911]], "relaxed_in": "revPBE+D3", "starting_structure": "a measured one from the Crystallography Open Database"}, "values": {"electronic_permittivity": 11.06, "static_permittivity": 47.2, "refractive_index": 3.325, "birefringence": 0.199, "lowest_optical_vibration_at_Γ_in_cm⁻¹": 85, "highest_vibration_at_Γ_without_the_longitudinal_shift_in_cm⁻¹": 563, "highest_vibration_at_Γ_with_the_longitudinal_shift_in_cm⁻¹": 563}, "notes_on_the_results": {"notes": ["Electronic permittivity ε∞, with the ions held: 11.69 along a, 11.11 along b and 10.37 along c, with a mean of 11.06. Well below the gap and above the vibrations, the mean gives a refractive index of 3.325, and the birefringence is 0.199. In revPBE+D3, whose gaps are usually too narrow, the least direct gap is only 0.64 eV, so the index and the figures that follow from it may be too large. In our tests r²SCAN's ε∞ was 7% above measurement in GaAs, but 29% in Cu₂O, whose band edge has d states.", "Born charges in e, as means over directions: Y +3.89 (principal values +3.65, +3.72 and +4.30), Fe +4.97, O1 −2.96 (principal values −3.85, −2.93 and −2.11), O2 −2.95 (principal values −3.97, −2.54 and −2.32).", "Static permittivity, with the ions free and the cell held: 48.2 along a, 50.2 along b and 43.3 along c, with a mean of 47.2. Of the 36.2 that the ions add to the mean, 7.05 comes from the vibration at 206 cm⁻¹ (kinetic energy 49% Fe and 46% O), 6.43 from that at 152 cm⁻¹ (63% O and 32% Y) and 4.02 from that at 280 cm⁻¹ (60% Fe and 36% O). The lowest vibration that adds 0.1 or more is at 104 cm⁻¹ (62% Y and 34% Fe), and adds 0.15. The polar vibrations' mean frequency, weighted by what each adds and taken over inverse squares, is 200 cm⁻¹.", "Optical vibrations at Γ, without the longitudinal shift, run from 85 to 563 cm⁻¹, and number 57. The lowest one's kinetic energy is 60% Y, 22% O and 18% Fe, and the highest one's 100% O. With the field that a long polar wave brings, the polar vibrations reach 562 cm⁻¹ at most, so the highest frequency is still the 563 of one that isn't polar."], "on_the_method": {"caveats": ["In revPBE+D3, whose gaps are usually too narrow, the least direct gap is only 0.64 eV, so the index and the figures that follow from it may be too large."]}}, "run_times": {"this_calculation": ["Our DFT code, revPBE+D3 DFPT Γ-point phonons, permittivity and Born charges with their ground state (20 atoms, 180 k-points, 960-point k-mesh for the field's response in a reduced basis, spin-polarised): 63 min on 16 vCPUs (AMD EPYC)."]}}